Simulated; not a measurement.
{"formula": "Zr(Se2O5)(SeO4)", "space_group": "Cc", "property": "refractive index and optical absorption", "method": {"name": "r²SCAN by independent particles, moved to HSE06's gap, without excitons, local fields, phonons or spin–orbit coupling", "program": "dft", "known_error": "In our tests on 54 crystals with direct gaps over 1.2 eV, it missed the refractive index measured below the gap by 3% on average, while Abbe numbers were about a quarter too high, and absorption near the edge was often only half the measured."}, "notes": ["Coordinates of k are in the reciprocal axes of the conventional cell.", "The remaining notes are on the crystal's structure and ground state.", "The gap in r²SCAN is typically 20 to 30% too narrow, by our tests."], "values": {"refractive_index_at_long_wavelengths": 1.84, "electronic_permittivity": 3.37, "refractive_index_at_589_nm": 1.87, "refractive_index_at_589_nm_by_polarisation": {"at 4° from c": 1.84, "nearly perpendicular to the bc plane": 1.89, "along b": 1.89}, "birefringence_at_long_wavelengths": 0.043, "birefringence_at_589_nm": 0.048, "abbe_number": 32, "onset_of_direct_absorption_at_1_per_μm_eV": 4.98, "onset_above_band_gap_eV": 0.05, "onset_of_direct_absorption_at_10_per_μm_eV": 5.22, "direct_absorption_at_589_nm_per_μm": 0, "efficiency_of_an_ideal_solar_cell_0.5_μm_thick_by_direct_absorption_percent": 0.0}, "structure": {"cell": {"a": 14.005, "b": 7.192, "c": 9.847, "beta": 123.63}, "sites": [["Zr", "4a", 0, 0.1947, 0], ["Se", "4a", 0.066, 0.3986, 0.7338], ["Se", "4a", 0.2775, 0.0354, 0.7988], ["Se", "4a", 0.325, 0.4135, 0.6572], ["O", "4a", 0.0509, 0.3717, 0.1999], ["O", "4a", 0.0808, 0.3605, 0.913], ["O", "4a", 0.1483, 0.0429, 0.1435], ["O", "4a", 0.1897, 0.3477, 0.7655], ["O", "4a", 0.3239, 0.1631, 0.6848], ["O", "4a", 0.359, 0.1488, 0.323], ["O", "4a", 0.379, 0.3971, 0.5442], ["O", "4a", 0.4563, 0.2101, 0.0881], ["O", "4a", 0.4438, 0.4769, 0.8362]], "relaxed_in": "r²SCAN", "starting_structure": "a calculated one from the Alexandria database"}, "ground_state": {"method": "r²SCAN", "program": "dft", "energy_above_hull_meV_per_atom": 39, "magnetic_order": "none"}, "notes_on_the_results": {"notes": ["Every transition is moved up by 1.08 eV, which makes the least direct gap 4.96 eV, as in HSE06. The band gap in HSE06 is 4.92 eV, and without phonons nothing is absorbed between the two.", "The transition across r²SCAN's least direct gap, at a point near k = (0.69, 0, 0.08), is weak: its Kane energy 2|p|²/m is 0.21 eV, as a mean over polarisations. The first transition at that point whose mean Kane energy is 1 eV or more lies 1.35 eV higher.", "Some polarisation reaches 1 per μm at 4.96 eV, and at 5.10 eV all of them do, a spread of 0.14 eV. The first polarisation lies at 27° from c and the last along b, 90° apart.", "Up to 12 eV, the mean ε₂, smoothed by 0.1 eV, has peaks of 3.9 at 6.6 eV and 4.0 at 7.7 eV.", "The onsets share the error of HSE06's gap. In our tests on crystals other than halides to which it gave 4 to 6 eV, HSE06 missed 14 measured band gaps by 0.4 eV on average, nearly always too narrow, and 28 edges of absorption by as much, either way."]}, "run_times": {"this_property": ["HSE06 single point with band energies (26 atoms, 16 k-points, bands at 4 k-points): 50 s on 16 vCPUs (AMD EPYC).", "r²SCAN single point with independent-particle optics (26 atoms, 45 k-points, 209 bands, k·p interpolation between the k-points): 1.9 min on 4 vCPUs (AMD EPYC).", "r²SCAN single point with independent-particle optics (26 atoms, 45 k-points, 1 k-point for the optics, 58 empty bands): 51 s on 4 vCPUs (AMD EPYC).", "Together these used 25 vCPU-minutes."]}}